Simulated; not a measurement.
{"formula": "TlMgSbTe3", "space_group": "P2_1/m", "property": "Bader charges", "method": {"name": "r²SCAN+rVV10, with Bader's analysis of the density", "program": "our DFT code", "known_error": "In our tests on over 100 crystals, our DFT code's and VASP's mean charges of an element differed by 0.01 e in the median, and by about 0.3 e at most, in perchlorates, where our DFT code's match a calculation with all the electrons."}, "notes": ["Sites are numbered by element in the order of the structure's list, and are given only where an element's atoms differ by 0.05 e or more.", "A Bader charge is not an oxidation state: in a salt it's usually smaller, and in an alloy it also counts how the atoms share the space.", "Our own script averages the atoms' charges, and gives any maximum of the density on a bond between two like atoms of a non-metal or metalloid to those atoms.", "The values leave out spin–orbit coupling.", "The remaining notes are on the crystal's structure and ground state.", "Without spin–orbit coupling, a narrow gap in r²SCAN+rVV10 of a compound of Sb, Te, Hg or Tl can be too wide as well as too narrow.", "With spin–orbit coupling a gap in r²SCAN+rVV10 is usually too narrow, so it needn't be nearer the real one than the gap without."], "values": {"mean_charges_e": {"Tl": 0.48, "Mg": 1.59, "Sb": 0.64, "Te": -0.9}, "charges_of_unlike_sites_e": {"Te1": -0.81, "Te2": -0.49, "Te3": -1.41}, "mean_basin_volumes_Å3": {"Tl": 32.2, "Mg": 7.2, "Sb": 25.9, "Te": 45.0}}, "structure": {"cell": {"a": 9.123, "b": 4.488, "c": 10.201, "beta": 103.58}, "sites": [["Tl", "2e", 0.1971, 0.25, 0.2369], ["Mg", "2e", 0.0874, 0.25, 0.6086], ["Sb", "2e", 0.6704, 0.25, 0.1234], ["Te", "2e", 0.1049, 0.25, 0.8852], ["Te", "2e", 0.5566, 0.25, 0.836], ["Te", "2e", 0.7754, 0.25, 0.474]], "relaxed_in": "r²SCAN+rVV10", "starting_structure": "a calculated one from the Alexandria database"}, "ground_state": {"method": "r²SCAN+rVV10", "program": "our DFT code", "energy_above_hull_meV_per_atom": 39, "magnetic_order": "none"}, "run_times": {"this_property": ["Our DFT code, r²SCAN+rVV10 single point with Bader charges (12 atoms, 100 k-points): 24 s on 16 vCPUs (Intel Xeon)."]}}